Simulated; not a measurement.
{"formula": "Mg2RhIrSn4", "space_group": "Amm2", "property": "Mössbauer parameters", "of": {"nucleus": "193Ir"}, "method": {"name": "r²SCAN", "program": "dft", "known_error": "These runs use's own PAW data, which differ from the ground state's."}, "notes": ["Spin–orbit coupling is left out, which can move the gradients at and beside Ir and Sn. In our tests it moved some heavy elements' by next to nothing, and Bi's in Bi₂Se₃ by over half.", "The remaining notes are on the crystal's structure and ground state.", "r²SCAN puts grey tin, the reference for Sn, about 0.1 eV per atom too far below white tin, the metal (against the real difference in Mehl et al., arXiv:2010.07168). So a metal's formation energy can be about 0.1 eV too high for each Sn atom, as our fit to measured intermetallics also finds, with a wide scatter. That changes its energy above the hull only where elemental Sn is a competing phase."], "structure": {"cell": {"a": 8.13, "b": 4.069, "c": 9.849}, "sites": [["Mg", "2a", 0, 0, 0], ["Mg", "2b", 0.5, 0, 0.1363], ["Rh", "2a", 0, 0, 0.284], ["Ir", "2b", 0.5, 0, 0.8507], ["Sn", "4c", 0.2031, 0, 0.7098], ["Sn", "4c", 0.2955, 0, 0.4246]], "relaxed_in": "r²SCAN", "starting_structure": "a calculated one from the Open Quantum Materials Database"}, "values": {"sites": {"Ir": {"isomer_shift_mm_per_s": -0.26, "quadrupole_splitting_mm_per_s": -0.59, "Vzz_1e21_V_per_m2": -3.8, "asymmetry": 0.1, "Vzz_axis": "along a"}}}, "ground_state": {"method": "r²SCAN", "program": "dft", "energy_above_hull_meV_per_atom": 7, "magnetic_order": "none"}, "notes_on_the_results": {"notes": ["The parameters are for atoms at rest. Velocities are for the γ ray of 73 keV. The splitting has the sign of eQVzz, for the ground level's tabulated quadrupole moment Q of +751 mb (Stone, IAEA, INDC(NDS)-0833, 2021).", "By Löwdin's projections in the DFT code, Ir's d orbitals hold 8.34 electrons, and dxy + dx²−y² − (dxz + dyz)/2 − dz² is +0.16, with z along the axis of Vzz. These counts move charge from anions to cations, so they compare only between sites with like neighbours, and to about 0.03 electron. A positive imbalance makes Vzz more positive, but uneven p orbitals, which aren't counted, often outweigh it.", "The isomer shift is against Ir metal, from the density at the nucleus by a straight line that is fitted to the measured shifts of 7 sites. So few sites make the known error itself unsure, and five of them are complex ions, which we calculated in salts of our own choice."]}, "run_times": {"this_property": ["r²SCAN single point with electric field gradients (8 atoms, 2,520 k-points): 3.5 min on 4 vCPUs (Intel Xeon).", "r²SCAN single point with electric field gradients on a coarser k-mesh as a check (8 atoms, 1,152 k-points): 2.6 min on 4 vCPUs (Intel Xeon).", "r²SCAN single point (8 atoms, 576 k-points): 44 s on 4 vCPUs (AMD EPYC).", "Together these used 27 vCPU-minutes."]}}